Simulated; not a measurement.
{"formula": "MgMnV4O12", "space_group": "P1", "property": "Bader charges", "method": {"name": "r²SCAN+U (U = 1.7 eV on Mn and 1 eV on V), with Bader's analysis of the density", "program": "our DFT code", "known_error": "In our tests on over 100 crystals, our DFT code's and VASP's mean charges of an element differed by 0.01 e in the median, and by about 0.3 e at most, in perchlorates, where our DFT code's match a calculation with all the electrons."}, "notes": ["Sites are numbered by element in the order of the structure's list, and are given only where an element's atoms differ by 0.05 e or more.", "A Bader charge is not an oxidation state: in a salt it's usually smaller, and in an alloy it also counts how the atoms share the space.", "Our own script averages the atoms' charges, and gives any maximum of the density on a bond between two like atoms of a non-metal or metalloid to those atoms.", "The remaining notes are on the crystal's structure and ground state.", "In our tests on oxides, the gap in r²SCAN with a U missed measured ones by 0.5 eV on average, and was about as often too wide as too narrow.", "r²SCAN+U can choose the wrong magnetic order, or give one to a crystal that really has none."], "caution": "The crystal's structure or ground state is in some doubt; see the notes after the results.", "structure": {"cell": {"a": 4.869, "b": 5.22, "c": 7.623, "alpha": 96.74, "beta": 90.81, "gamma": 90.28}, "sites": [["Mg", "1a", -0.0003, -0.0034, 0.0023], ["Mn", "1a", 0.5029, 0.4852, 0.006], ["V", "1a", 0.0104, 0.5467, 0.7052], ["V", "1a", 0.5072, 0.0501, 0.7047], ["V", "1a", 0.5083, 0.0893, 0.2531], ["V", "1a", 0.9986, 0.6003, 0.2539], ["O", "1a", 0.1561, 0.6228, 0.9245], ["O", "1a", 0.1734, 0.9024, 0.2372], ["O", "1a", 0.1873, 0.293, 0.6344], ["O", "1a", 0.2845, 0.4027, 0.2462], ["O", "1a", 0.3176, 0.7969, 0.6425], ["O", "1a", 0.3663, 0.1409, 0.9265], ["O", "1a", 0.6136, 0.0992, 0.4577], ["O", "1a", 0.69, 0.7854, 0.1264], ["O", "1a", 0.6995, 0.4233, 0.7604], ["O", "1a", 0.7836, 0.3056, 0.1315], ["O", "1a", 0.8102, 0.9237, 0.7653], ["O", "1a", 0.8914, 0.6095, 0.4561]], "relaxed_in": "r²SCAN+U (U = 1.7 eV on Mn and 1 eV on V)", "starting_structure": "a calculated one from the Materials Project"}, "values": {"mean_charges_e": {"Mg": 1.77, "Mn": 1.86, "V": 2.3, "O": -1.07}, "charges_of_unlike_sites_e": {"V1": 2.34, "V2": 2.36, "V3": 2.18, "V4": 2.33, "O1": -1.19, "O2": -1.16, "O3": -0.87, "O4": -1.07, "O5": -0.87, "O6": -1.21, "O7": -0.91, "O8": -1.25, "O9": -1.07, "O10": -1.26, "O11": -1.1, "O12": -0.88}, "mean_basin_volumes_Å3": {"Mg": 4.7, "Mn": 7.9, "V": 6.8, "O": 12.7}}, "ground_state": {"method": "r²SCAN+U", "program": "our DFT code", "energy_above_hull_meV_per_atom": 77, "magnetic_order": "ferromagnetic"}, "notes_on_the_results": {"notes": ["The remaining notes are on the crystal's structure and ground state.", "Learned potentials relaxed some other structures of this formula and put them higher, and DFT didn't calculate them, so one may still be lower."]}, "run_times": {"this_property": ["Our DFT code, r²SCAN+U single point with Bader charges (18 atoms, 192 k-points, spin-polarised): 59 s on 16 vCPUs (AMD EPYC)."]}}